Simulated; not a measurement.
{"formula": "HgSe", "space_group": "F-43m", "property": "shifts of the vibrations at Γ with pressure", "method": {"name": "harmonic modes at Γ, from force constants by displacements in r²SCAN+rVV10, in cells with 2% less and more volume, with the shape and atoms relaxed", "program": "The DFT code, with our own scripts for the modes and their slopes", "known_error": "In our only test on a metal, Sb, the slope was nearly twice the measured one, while in 14 insulators without moments, half of 62 measured slopes, all under 10 cm⁻¹ per GPa, were met within 0.4."}, "notes": ["A Grüneisen parameter is −d ln ν/d ln V, and a slope is that times the frequency over the bulk modulus, both at zero pressure and 0 K.", "In our tests, two codes' Grüneisen parameters differed by up to 0.15 for lines above 170 cm⁻¹, and mostly by up to 0.4 for those from 90 to 150, and none under 90 was compared. For a line near 90 cm⁻¹ that pressure softens fast, they were −5.9 and −4.4.", "The k-points can move a metal's low modes far: in our tests a denser mesh raised one by half in one metal, and made a large imaginary one real in another.", "The values leave out spin–orbit coupling.", "The remaining notes are on the crystal's structure and ground state.", "A real form can lie above another if it is made at high pressure or temperature. DFT can also misrank two forms, as r²SCAN puts rutile above anatase, and hcp Co above bcc."], "caution": "Some of these results are doubtful; see the notes after them.", "values": {"highest_mode_slope_cm-1_per_GPa": 5.7, "highest_mode_gruneisen_parameter": 2.5, "least_gruneisen_parameter_of_modes_from_50_cm-1": 2.5, "modes": [{"frequency_cm-1": 121, "symmetry": "T2", "allowed_in": "Raman and infrared", "gruneisen_parameter": 2.5, "slope_cm-1_per_GPa": 5.7, "kinetic_energy_and_motion": "Se 72%, Hg 28%"}], "bulk_modulus_GPa": 54}, "measured": ["The measured highest Raman-active phonon that isn't an LO mode is 133 cm⁻¹, at 90 K, by Raman scattering, on a single crystal (quoted by Cardona et al., arXiv:0908.2634, 2009).", "A measured frequency includes anharmonicity, which a harmonic one leaves out, and a mode that the measurement doesn't see can lie higher.", "Measured: bulk modulus 53.8 GPa.", "Measured: bulk modulus 50 GPa."], "structure": {"cell": {"a": 6.145}, "sites": [["Hg", "4a", 0, 0, 0], ["Se", "4c", 0.25, 0.25, 0.25]], "relaxed_in": "r²SCAN+rVV10", "starting_structure": "a measured one from the Crystallography Open Database"}, "ground_state": {"method": "r²SCAN+rVV10", "program": "dft", "energy_above_hull_meV_per_atom": 24, "magnetic_order": "none"}, "notes_on_the_results": {"notes": ["If it's really a metal, free electrons largely hide the infrared lines.", "In its harmonic spectrum, by frozen waves, a mode at Γ or on the zone's boundary is too soft, beside the calculation's noise, to be sure of its frequency or that it's real.", "The remaining notes are on the crystal's structure and ground state.", "The crystal lies 24 meV per atom above another structure of this formula, one from the Materials Project in space group P3_221.", "The ground state's bands, in r²SCAN+rVV10, touch or overlap only slightly, and that functional can close a real gap."]}, "run_times": {"this_property": ["r²SCAN+rVV10 relaxation in a fixed cell, 3 runs (2 atoms, 15×15×15 k-mesh, 1 step): 10 to 11 s each on 4 vCPUs (AMD EPYC), summing to 31 s.", "r²SCAN+rVV10 finite-difference Γ-point phonons with their ground state, 3 runs (2 atoms, 15×15×15 k-mesh): 18 to 22 s each on 16 vCPUs (AMD EPYC), summing to 61 s.", "Together these used 18 vCPU-minutes."]}}